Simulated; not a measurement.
{"formula": "Y2CoIrAl", "space_group": "Imm2", "property": "orbital make-up of the electronic states", "method": {"name": "r²SCAN, with Löwdin's projections of the states", "program": "our DFT code", "known_error": "In our tests on 61 crystals, our DFT code and VASP agreed within 0.05 eV on a centre and 1 point on a share nine times in ten, but another choice of orbitals often changes a share by 10 to 60% of itself, and typically moves a centre by 0.1 eV, or by 0.3 for an early metal's d and 0.7 for a metal's p."}, "notes": ["Our DFT code projects the states on free atoms' orbitals, made orthogonal by Löwdin's method, and our own script averages over energy, so counts and shares are approximate.", "A shell's centre is the mean energy of the middle 80% of its filled states, over all its element's atoms, and its marks are the means around their 10% and 90% points. Its count includes its share of the bonds, so a formally empty shell has one too.", "Energies are from the Fermi level, and states are counted down to −12 eV, or −17 for Y 4d and Al 3p. A shell may have gaps between its marks, so its centre is a mean and needn't be a level. Weight in a distant band can pull a mark far out, and the centre too.", "Densities of states are of both spins, and are converged to about 5%, except beside narrow peaks and in dips. Those at the Fermi level are averaged over about 0.1 eV, so beside a steep edge they take in its tail.", "The rest of the states lies in shells that aren't named, such as most elements' outer s, or in no orbital, as between the atoms. Most metals' empty p shells aren't projected on, so their neighbours' counts and shares take in part of that weight.", "The d shell of Y is wide enough to take in part of the neighbours' states, so its weight in the filled states and at the Fermi level can be too high.", "These states are calculated without spin–orbit coupling, which would split Ir 5d.", "The remaining notes are on the crystal's structure and ground state.", "r²SCAN puts the magnetic metals Cr, Fe and Co too low in energy beside many of their compounds, so one that has been made can seem unstable, most of all where that element is among its competing phases.", "r²SCAN can give a metal moments that are too large, or that the real one lacks, and can choose the wrong order."], "values": {"filled_shells": {"Y 4d": {"electrons_per_atom": 2.1, "centre_eV": -2.37, "lower_mark_eV": -4.9, "upper_mark_eV": -0.4}, "Co 3d": {"electrons_per_atom": 7.9, "centre_eV": -1.84, "lower_mark_eV": -3.4, "upper_mark_eV": -0.7}, "Ir 5d": {"electrons_per_atom": 8.1, "centre_eV": -2.9, "lower_mark_eV": -4.0, "upper_mark_eV": -1.4}, "Al 3p": {"electrons_per_atom": 2.4, "centre_eV": -2.7, "lower_mark_eV": -5.0, "upper_mark_eV": -0.4}}, "states_at_the_fermi_level_per_eV_per_atom": 0.58, "mean_states_per_eV_per_atom_in_ranges_from_the_fermi_level": {"−1.5 to 0 eV": 0.9, "−0.3 to 0 eV": 0.55, "0 to 0.3 eV": 0.66, "0 to 1.5 eV": 0.79}, "shares_at_the_fermi_level_percent": {"Y 4d": 36, "Al 3p": 19, "Co 3d": 19, "Ir 5d": 12, "the rest": 14}, "states_at_the_fermi_level_per_eV_per_atom_of_its_element": {"Y 4d": 0.53, "Co 3d": 0.55, "Ir 5d": 0.34, "Al 3p": 0.56}}, "structure": {"cell": {"a": 4.174, "b": 8.5, "c": 5.513}, "sites": [["Y", "4d", 0, 0.2946, 0], ["Co", "2a", 0, 0, 0.2691], ["Ir", "2a", 0, 0, 0.7154], ["Al", "2b", 0, 0.5, 0.5023]], "relaxed_in": "r²SCAN", "starting_structure": "a calculated one from the Open Quantum Materials Database"}, "ground_state": {"method": "r²SCAN", "program": "our DFT code", "energy_above_hull_meV_per_atom": 52, "magnetic_order": "ferromagnetic"}, "notes_on_the_results": {"notes": ["Within 1.5 eV of the Fermi level the density of states, per eV and atom and averaged over about 0.1 eV, is highest (1.31) at −1.15 eV. Within 1.5 eV of the Fermi level it is lowest (0.52) at −0.15 eV."]}, "run_times": {"this_property": ["Our DFT code, r²SCAN single point with density of states (5 atoms, 11×11×11 k-mesh, 20×20×20 k-mesh for the density of states, spin-polarised): 2.0 min on 16 vCPUs (AMD EPYC)."]}}